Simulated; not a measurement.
{"formula": "LiCrUSe4", "space_group": "Imma", "property": "magnetic ground state among collinear orders", "method": {"name": "r²SCAN", "program": "dft", "known_error": "On compounds of Ce, Yb and the actinides in our tests, it told rightly whether a magnet has a net moment or is an antiferromagnet in 29 of 41, and gave moments to 30 of 43 that have no magnetic order. Its competing phases and elements may have used any of our builds. Put on one zero, their energies agreed within 0.13 meV per atom in nine of ten, but about one magnetic run in fifty ended in another state."}, "notes": ["The moments are spins alone, and a site's is that within a sphere whose radius is about 0.4 of its atom's shortest bond.", "A label such as Se1 counts that element's sites, in the structure's order.", "The values with spin–orbit coupling rest on a further run, with no atom moved and the spins started along c. All the others leave it out. A small change in an actinide's spin doesn't show that the coupling matters little.", "The polarisation is averaged over about 0.1 eV.", "A partly filled 5f shell has several states in r²SCAN, and a calculation can end in one that is up to 0.1 eV per atom above the lowest, with another gap and another ranking of the magnetic orders.", "The moments on uranium are the spins alone, without the orbital moment, which opposes the spin and is usually as large or larger. The real moments on uranium, and their order, may be quite different, or they may vanish.", "r²SCAN can give a metal moments that are too large, or that the real one lacks, and can choose the wrong order."], "caution": "Some of these results are doubtful; see the notes after them.", "values": {"magnetic_order": "ferromagnetic", "kind_of_order_is_decided_in_this_method": true, "net_moment_μB_per_formula_unit": 5.0, "magnetisation_T": 0.34, "site_moments_μB": {"Cr": 2.99, "U": 2.04, "Se1": -0.12, "Se2": -0.08}, "spin_polarisation_at_fermi_level_percent": 100, "whole_band_gap_of_the_insulating_spin_eV": 2.26, "with_spin_orbit": {"sizes_of_spin_moments_μB": {"Cr": 3.0, "U": 1.91}, "net_spin_moment_μB_per_formula_unit": 4.92}, "without_it_on_the_same_k_points": {"sizes_of_spin_moments_μB": {"Cr": 2.99, "U": 2.04}, "net_spin_moment_μB_per_formula_unit": 5.0}, "list_of_orders": [{"order": "parallel spins", "energy_meV_per_magnetic_atom": 0}, {"order": "spins opposed in none of the Cr–Cr pairs at 3.84 Å, 1/4 of the Cr–U pairs at 3.91 Å and half of the U–U pairs at 4.22 Å", "energy_meV_per_magnetic_atom": 17.6}, {"order": "spins opposed in half of the Cr–Cr pairs at 3.84 Å, 1/4 of the Cr–U pairs at 3.91 Å and half of the U–U pairs at 4.22 Å", "energy_meV_per_magnetic_atom": 23}, {"order": "spins opposed in all of the Cr–Cr pairs at 3.84 Å, half of the Cr–U pairs at 3.91 Å and none of the U–U pairs at 4.22 Å", "energy_meV_per_magnetic_atom": 40}, {"order": "Cr opposed to U (spins opposed in none of the Cr–Cr pairs at 3.84 Å, all of the Cr–U pairs at 3.91 Å and none of the U–U pairs at 4.22 Å)", "energy_meV_per_magnetic_atom": 73}]}, "structure": {"cell": {"a": 7.676, "b": 8.431, "c": 10.734}, "sites": [["Li", "4e", 0, 0.25, 0.6421], ["Cr", "4c", 0.25, 0.25, 0.25], ["U", "4a", 0, 0, 0], ["Se", "8h", 0, 0.0433, 0.2597], ["Se", "8i", 0.2461, 0.25, 1.008]], "relaxed_in": "r²SCAN", "starting_structure": "a calculated one from the Alexandria database"}, "ground_state": {"method": "r²SCAN", "program": "dft", "energy_above_hull_meV_per_atom": 32}, "notes_on_the_results": {"notes": ["By their coarse meshes of k-points, the list's energies can be several meV off.", "This is the lowest state found from 11 collinear starts. The list's distances and energies, per Cr or U atom, are from rougher runs with fewer k-points, on the structure relaxed from parallel spins. With the full k-points, and relaxed only where that promised a gain, the best other state lies 17.6 meV per Cr or U atom higher. The gap depends on the magnetic order: on the k-points of the final runs in r²SCAN, an order with opposed spins at +17.6 meV per Cr or U atom has a gap of about 0.4 eV, where the given order has none. The list leaves out further states, from +28 up.", "It is a half-metal, with its gap in the minority spin. r²SCAN puts the filled 5f levels of uranium too high and the empty ones too low, which can close a gap, and then makes its magnetic order and spin polarisation unreliable.", "The ground state's bands, in r²SCAN, touch or overlap only slightly, and that functional can close a real gap.", "Spin–orbit coupling takes the ground state's density of states at the Fermi level from 0.03 to 0.08 per eV per atom."]}}